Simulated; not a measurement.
{"material": "amorphous Ta₃₁Ti₃₁Bi₁₇Te₂₁ oxide", "nominal_atomic_percent": {"Bi": 5.54, "O": 67.43, "Ta": 10.1, "Te": 6.84, "Ti": 10.1}, "how_its_cells_were_made": "The learned potential PET-MAD-S 1.6 cooled 6 melts of about 102 atoms (starting temperature 4100 to 4400 K) at 90 to 97 K/ps, with its pressure corrected to DFT's, to 45% of their starting temperature, and then to 300 K in a few ps. VASP, in r²SCAN+rVV10 without spin, then relaxed each glass's atoms and volume at 0 K. Springs kept the hot anions from pairing. So fast a quench leaves more disorder than a real glass has, and the composition may really crystallise or unmix.", "cells": 6, "density": {"method": "The volume that VASP's r²SCAN+rVV10 gave after the learned potential's quench.", "known_error": "It was 4% from the measured density (root mean square) in 45 oxide glasses and dense films.", "g_per_cm3": 6.43}, "thermal_conductivity": {"method": "Calculated by the harmonic theory of Allen and Feldman, in r²SCAN+rVV10 without spin, by our plane-wave PAW DFT code. That relaxed each cell's atoms again at its volume, to 0.003 eV/Å, and found its force constants by perturbation theory, at 500 eV and Γ. They were interpolated to 4×4×4 wavevectors, with the long-ranged forces of the Born charges. A mode's diffusivity sums its couplings to the others by the heat flux, and we gave that sum's delta function a Gaussian's standard deviation of 1 to 1.1 meV, which is four spacings of the lower half of the modes. The modes have Bose–Einstein statistics, and the structure is frozen at every temperature. Anharmonicity, the long free paths of sound waves, any electrons' heat and a film's interfaces are left out.", "known_error": "It usually reads low, and it failed its check on films. For about 55 bulk oxide glasses at room temperature, it gave a median 0.8 of the measured value, and 0.65 to 1.1 for eight in ten. About a quarter of those were measured as diffusivities, which we multiplied by our own heat capacities. For 19 oxide and nitride films the median was 0.8 too, but that range was 0.5 to 1.6, and it predicted the changes between one laboratory's films no better than assuming none. In–Zn and In–Ga–Zn oxides read 0.45 to 0.75, and no oxide of Hf or Zr could be checked. Other temperatures are nearly unchecked, and the cold values can be much lower still, as Si₃N₄'s was at 100 K.", "numerical_tests": "In tests on three to fourteen oxide cells each, other k-points, a higher cutoff or HSE06 moved the value at 300 K by under 2%. Twice the atoms moved Al₂O₃'s by 2%, and SiO₂'s by −1 ± 8%. VASP's force constants, with our own sum, agreed within 3% in two cells.", "cautions": ["Some of these results are doubtful; see the notes after them."], "at_300_k_w_per_m_k": 0.658, "its_standard_error_over_the_cells": 0.02, "by_cell_at_300_k_w_per_m_k": {"1": 0.597, "2": 0.749, "3": 0.669, "4": 0.675, "5": 0.606, "6": 0.654}, "thermal_diffusivity_at_300_k_mm2_per_s": 0.294, "by_temperature_w_per_m_k": {"100 K": 0.328, "150 K": 0.452, "200 K": 0.543, "250 K": 0.61, "300 K": 0.658, "400 K": 0.72, "500 K": 0.756, "600 K": 0.777}, "notes_on_the_results": {"cautions": ["In cell 3, some interpolated modes away from Γ are imaginary, and are left out."]}}, "minimum_thermal_conductivity": {"method": "Cahill and Pohl's formula, for comparison, with the speeds of sound from Voigt's averages of VASP's r²SCAN+rVV10 elastic constants. For those a learned potential proposed how the ions follow a strain.", "known_error": "For about 75 oxides and nitrides, the value at 300 K was a median 1.0 times the measured one, and 0.7 to 1.6 for eight in ten. Such cells' Young's moduli average about a fifth under the measured ones, so the speeds are probably a tenth low.", "longitudinal_and_transverse_speeds_km_per_s": [3.87, 2.17], "at_300_k_w_per_m_k": 0.74, "at_high_temperature_w_per_m_k": 0.79}, "thermodynamics": {"method": "Our harmonic sums over the same r²SCAN+rVV10 modes of our DFT code, at constant volume.", "known_error": "They weren't checked against measurements. They leave out anharmonicity, expansion, the glass transition and the configurational entropy.", "heat_capacity_j_per_g_k": {"100 K": 0.155, "150 K": 0.225, "200 K": 0.278, "250 K": 0.318, "300 K": 0.348, "400 K": 0.387, "500 K": 0.409, "600 K": 0.423}, "vibrational_entropy_at_300_k_j_per_k_and_mole_of_atoms": 21.5, "zero_point_energy_mev_per_atom": 67.3}, "vibrations": {"method": "Our sums over the same harmonic r²SCAN+rVV10 modes and Allen–Feldman diffusivities of our DFT code, with the cells pooled. A participation ratio is 1 where all atoms share a mode's energy equally.", "known_error": "They weren't checked against measurements. In four cells of various glasses, VASP's wavenumbers agreed within about 5 cm⁻¹ (root mean square). So small a cell describes the lowest band poorly, and overstates a localised mode's participation ratio.", "columns": ["per cent of the modes", "their mean diffusivity in mm²/s", "per cent of the conductivity at 300 K", "their mean participation ratio at Γ", "per cent of the infrared intensity at Γ, by the Born charges of every cell"], "by_wavenumber_per_cm": {"0 to 50": [3.6, 0.519, 8.2, 0.15, 0.2], "50 to 100": [9.5, 0.343, 14.4, 0.21, 1.4], "100 to 150": [8.7, 0.304, 11.5, 0.32, 2.3], "150 to 200": [8.6, 0.277, 10.1, 0.39, 4.0], "200 to 250": [8.5, 0.298, 10.4, 0.41, 6.9], "250 to 300": [8.1, 0.311, 9.8, 0.4, 7.9], "300 to 350": [7.5, 0.297, 8.2, 0.38, 7.4], "350 to 400": [6.4, 0.26, 5.7, 0.34, 7.4], "400 to 450": [6.6, 0.233, 4.9, 0.28, 7.2], "450 to 500": [5.7, 0.23, 3.9, 0.26, 8.2], "500 to 550": [4.5, 0.219, 2.7, 0.22, 9.0], "550 to 600": [3.9, 0.25, 2.4, 0.22, 9.5], "600 to 650": [4.5, 0.246, 2.5, 0.23, 11.0], "650 to 700": [3.8, 0.233, 1.8, 0.23, 7.4], "700 to 750": [2.4, 0.273, 1.2, 0.21, 3.5], "750 to 800": [2.4, 0.305, 1.1, 0.22, 2.5], "800 to 850": [2.4, 0.24, 0.8, 0.16, 2.0], "850 to 900": [2.0, 0.163, 0.4, 0.12, 1.3], "900 to 950": [0.8, 0.119, 0.1, 0.07, 0.6], "950 to 1000": [0.3, 0.05, 0.0, 0.04, 0.2]}}, "dielectric_response": {"method": "Perturbation theory in r²SCAN+rVV10 by our DFT code, on a shifted 2×2×2 mesh, with the ions' part from the harmonic modes at Γ. One soft mode can dominate that part in a cell, so these are medians over every cell.", "known_error": "These weren't themselves checked against measurements. In 356 oxide cells both constants were a median 2% above those of a method in VASP, whose static constant erred by about 25% against measured oxides. That one was 1.6 to 1.8 times too high for five of nine films with much La or Zr, and only 0.4 to 0.6 of the four highest measured constants, those of Nb₂O₅, SrTa₂O₆, LaLuO₃ and a bismuth borate.", "electronic_dielectric_constant": 4.78, "static_dielectric_constant": 25.9, "mean_born_charges_e": {"Bi": 4.55, "O": -2.54, "Ta": 6.24, "Te": 4.43, "Ti": 5.07}}, "run_times": ["r²SCAN+rVV10 relaxation, perturbation theory with a field and Allen–Feldman sums in our DFT code, 6 runs (101 to 104 atoms): 526 to 755 s each on 16 vCPUs (AMD EPYC)."]}